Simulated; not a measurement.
{"formula": "TaF5", "space_group": "C2/m", "property": "Bader charges", "method": {"name": "r²SCAN+rVV10, with Bader's analysis of the density", "program": "our DFT code", "known_error": "In our tests on over 100 crystals, our DFT code's and VASP's mean charges of an element differed by 0.01 e in the median, and by about 0.3 e at most, in perchlorates, where our DFT code's match a calculation with all the electrons."}, "notes": ["Sites are numbered by element in the order of the structure's list, and are given only where an element's atoms differ by 0.05 e or more.", "A Bader charge is not an oxidation state: in a salt it's usually smaller, and in an alloy it also counts how the atoms share the space.", "Our own script averages the atoms' charges, and gives any maximum of the density on a bond between two like atoms of a non-metal or metalloid to those atoms.", "The values leave out spin–orbit coupling.", "The remaining notes are on the crystal's structure and ground state.", "In a crystal of molecules, the gap in r²SCAN+rVV10 was typically 35 to 45% narrower than by G₀W₀ in our tests."], "structure": {"cell": {"a": 9.354, "b": 14.147, "c": 4.857, "beta": 98.85}, "sites": [["Ta", "4g", 0, 0.2057, 0], ["Ta", "4i", 0.2628, 0, 0.7391], ["F", "4i", 0.1266, 0, 0.4163], ["F", "4i", 0.3505, 0, 0.1134], ["F", "8j", 0.1142, 0.1875, 0.3463], ["F", "8j", 0.1232, 0.0962, 0.8794], ["F", "8j", 0.1221, 0.2913, 0.8731], ["F", "8j", 0.1278, 0.4018, 0.359]], "relaxed_in": "r²SCAN+rVV10", "starting_structure": "a measured one from the Crystallography Open Database"}, "values": {"mean_charges_e": {"Ta": 3.28, "F": -0.66}, "charges_of_unlike_sites_e": {"F1": -0.65, "F2": -0.66, "F3": -0.65, "F4": -0.74, "F5": -0.62, "F6": -0.61}, "mean_basin_volumes_Å3": {"Ta": 8.8, "F": 14.1}}, "ground_state": {"method": "r²SCAN+rVV10", "program": "our DFT code", "energy_above_hull_meV_per_atom": 0, "magnetic_order": "none"}, "notes_on_the_results": {"notes": ["The remaining notes are on the crystal's structure and ground state.", "Its volume ends 7% smaller than in the measured structure from which it began. The calculation leaves out thermal and zero-point expansion."]}, "run_times": {"this_property": ["Our DFT code, r²SCAN+rVV10 single point with Bader charges (24 atoms, 128 k-points): 10 s on 16 vCPUs (AMD EPYC)."]}}